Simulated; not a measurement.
{"formula": "Sr2PdAgIn4", "space_group": "Amm2", "property": "orbital make-up of the electronic states", "method": {"name": "r²SCAN, with Löwdin's projections of the states", "program": "our DFT code", "known_error": "In our tests on 61 crystals, our DFT code and VASP agreed within 0.05 eV on a centre and 1 point on a share nine times in ten, but another choice of orbitals often changes a share by 10 to 60% of itself, and typically moves a centre by 0.1 eV, or by 0.3 for an early metal's d and 0.7 for a metal's p."}, "notes": ["Our DFT code projects the states on free atoms' orbitals, made orthogonal by Löwdin's method, and our own script averages over energy, so counts and shares are approximate.", "A shell's centre is the mean energy of the middle 80% of its filled states, over all its element's atoms, and its marks are the means around their 10% and 90% points. Its count includes its share of the bonds, so a formally empty shell has one too.", "Energies are from the Fermi level, and states are counted down to −12 eV, or −17 for In 5s and In 5p. A shell may have gaps between its marks, so its centre is a mean and needn't be a level. Weight in a distant band can pull a mark far out, and the centre too.", "Densities of states are of both spins, and are converged to about 5%, except beside narrow peaks and in dips. Those at the Fermi level are averaged over about 0.1 eV, so beside a steep edge they take in its tail.", "The rest of the states lies in shells that aren't named, such as most elements' outer s, or in no orbital, as between the atoms. Most metals' empty p shells aren't projected on, so their neighbours' counts and shares take in part of that weight.", "The empty d shell of Sr is projected on for the shares, and not for the counts.", "The d shell of Sr is wide enough to take in part of the neighbours' states, so its weight at the Fermi level can be too high.", "These states are calculated without spin–orbit coupling, which would split In 5p."], "values": {"filled_shells": {"Pd 4d": {"electrons_per_atom": 9.4, "centre_eV": -3.06, "lower_mark_eV": -4.0, "upper_mark_eV": -2.0}, "Ag 4d": {"electrons_per_atom": 9.8, "centre_eV": -5.38, "lower_mark_eV": -6.0, "upper_mark_eV": -4.6}, "In 5s": {"electrons_per_atom": 1.3, "centre_eV": -5.5, "lower_mark_eV": -7.7, "upper_mark_eV": -1.6}, "In 5p": {"electrons_per_atom": 2.4, "centre_eV": -2.4, "lower_mark_eV": -6.0, "upper_mark_eV": -0.4}}, "states_at_the_fermi_level_per_eV_per_atom": 0.38, "mean_states_per_eV_per_atom_in_ranges_from_the_fermi_level": {"−1.5 to 0 eV": 0.46, "−0.3 to 0 eV": 0.43, "0 to 0.3 eV": 0.36, "0 to 1.5 eV": 0.37}, "shares_at_the_fermi_level_percent": {"In 5p": 54, "Sr 4d": 22, "In 5s": 10, "Pd 4d": 4, "Ag 4d": 1, "the rest": 9}, "states_at_the_fermi_level_per_eV_per_atom_of_its_element": {"Sr 4d": 0.34, "Pd 4d": 0.14, "Ag 4d": 0.041, "In 5s": 0.074, "In 5p": 0.41}}, "structure": {"cell": {"a": 7.871, "b": 4.626, "c": 11.184}, "sites": [["Sr", "2a", 0, 0, 0], ["Sr", "2b", 0.5, 0, 0.1272], ["Pd", "2a", 0, 0, 0.2792], ["Ag", "2b", 0.5, 0, 0.8433], ["In", "4c", 0.1904, 0, 0.7115], ["In", "4c", 0.2997, 0, 0.4135]], "relaxed_in": "r²SCAN", "starting_structure": "a calculated one from the Open Quantum Materials Database"}, "ground_state": {"method": "r²SCAN", "program": "our DFT code", "energy_above_hull_meV_per_atom": 18, "magnetic_order": "none"}, "notes_on_the_results": {"notes": ["Within 1.5 eV of the Fermi level the density of states, per eV and atom and averaged over about 0.1 eV, is highest (0.59) at −1.15 eV. Within 1.5 eV of the Fermi level it is lowest (0.30) at the lower end of that range."]}, "run_times": {"this_property": ["Our DFT code, r²SCAN single point with density of states, 2 runs (8 atoms, 320 k-points, 2,025-point k-mesh for the density of states): 48 to 63 s each on 16 vCPUs.", "Of these, the runs added for the analysis of the shells (methods run: r²SCAN) used 13 vCPU-minutes.", "Of these, the runs added for the analysis of the Fermi level (methods run: r²SCAN) used 17 vCPU-minutes.", "A calculation may also rest on runs that weren't added for it."]}}